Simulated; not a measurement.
{"formula": "YB3O6", "space_group": "Ibam", "property": "point defect", "of": {"defect": "interstitial H"}, "method": {"name": "HSE06 supercell at one k-point, with the atoms held where r²SCAN left them after a search in PBEsol, and corrected for its size", "program": "VASP 6.6.1, with our DFT code for the band gap and the permittivities, and pydefect 0.10.1 for the correction", "known_error": "Hydrogen's levels were 0.09 eV from measured ones on average in eight semiconductors, though in wide gaps it came out deep where a shallow state is also seen."}, "notes": ["Charges from +1 to −3 were calculated, in a supercell of 80 atoms whose images lie 9.8 Å apart. There, at one mean-value k-point, away from Γ, VASP relaxed 17 defect structures with PBEsol, and then, with r²SCAN, the best at each charge that the defect held. A relaxation stops, often at its first step in the second functional, once it is predicted to gain under 4 meV more in the first or 8 meV in the second, and that gain is counted. One that runs out of steps may have up to 50 meV left. The size correction (after Kumagai and Oba) uses a static permittivity of 7.4 to 8.9 by axis.", "The study in r²SCAN has these doubts. A charge more negative than −1 would be unusual for this defect, and isn't counted. Its last electrons may be trapped on the host's atoms beside it. Whether a charge more negative than −1 is stable isn't known, since that turns on an energy that this method can't give. The hybrid ran only on its structures, so a level beside a charge of −3 isn't settled here either.", "Only its likeliest places were calculated, so a lower one may have been missed. Only the nearest neighbours are listed, so longer bonds may be left out.", "The remaining notes are on the crystal's structure and ground state.", "The gap in r²SCAN is typically 20 to 30% too narrow, by our tests."], "caution": "Some of these results are doubtful; see the notes after them.", "structure": {"cell": {"a": 6.062, "b": 8.327, "c": 7.759}, "sites": [["Y", "4a", 0, 0, 0.25], ["B", "4b", 0.5, 0, 0.25], ["B", "8j", 0.1199, 0.3142, 0], ["O", "8j", 0.0664, 0.1588, 0], ["O", "16k", 0.1529, 0.3997, 0.1519]], "relaxed_in": "r²SCAN", "starting_structure": "a calculated one from the Materials Project"}, "values": {"host_band_gap_eV": 6.93, "stable_charges": [1, -1], "further_charges_may_be_stable": true, "transition_levels": [{"charges": "+1/-1", "above_valence_band_eV": 3.58, "below_conduction_band_eV": 3.35}]}, "ground_state": {"method": "r²SCAN", "program": "our DFT code", "energy_above_hull_meV_per_atom": 0, "magnetic_order": "none"}, "notes_on_the_results": {"notes": ["VASP then ran HSE06 on five of the defect's structures and on the perfect cell, with the atoms held. Those are the states that were stable in r²SCAN or might become so, and the hybrid hasn't tested any other charge. The valence-band top is the perfect cell's highest level, moved by r²SCAN's step from its k-point to the true top, and the gap of 6.9 eV is HSE06's by our DFT code.", "As the Fermi level rises through the gap, the defect's charge seems to go from +1 to −1, then −3. (+1/−1) lies 3.58 eV above the valence-band top and 3.35 eV below the conduction-band bottom. It takes more than one electron at once (negative U), and there the charge 0 lies 1.45 eV higher. (−1/−3) isn't settled, and came out 6.02 eV above the valence-band top and 0.91 eV below the conduction-band bottom. It takes more than one electron at once (negative U), and there the charge −2 lies 0.72 eV higher.", "Counting from the valence-band top, the study from r²SCAN's energies, in the same gap, has (+1/−1) at 3.52 eV; (−1/−3) at 5.94 eV. Not all of that study's levels are settled.", "At a charge of +1, it has 1 O at 0.98 Å. At a charge of −1, it has 1 B at 1.24 Å, and one O atom has moved 0.7 Å away from it. At a charge of −3, it has 1 B at 1.26 Å, and one O atom has moved 0.8 Å away from it.", "HSE06 often makes so wide a gap too narrow, by a few tenths of an eV or, in the widest, by over 2 eV, so levels may lie further from one edge or both than is given, and one just inside the true gap may be missed.", "Another form of this crystal is 1 meV per atom lower, so this one may be unstable to a distortion that this supercell can't hold.", "The remaining notes are on the crystal's structure and ground state.", "The crystal's relaxation began in space group C2/c with 20 atoms in the primitive cell, and ended within 0.03 Å of the higher symmetry of space group Ibam."]}, "run_times": {"this_property": ["Our DFT code, r²SCAN single point (20 atoms, 45 k-points): 13 s on 4 vCPUs (Intel Xeon).", "Our DFT code, r²SCAN single point (20 atoms, 6×6×6 k-mesh): 7 s on 16 vCPUs (AMD EPYC).", "Our DFT code, HSE06 single point with band energies (20 atoms, 3×3×3 k-mesh, bands at 1 k-point): 21 s on 16 vCPUs (AMD EPYC).", "Our DFT code, r²SCAN single point with band energies (20 atoms, 100 k-points, bands at 4 k-points): 10 s on 4 vCPUs (Intel Xeon).", "Our DFT code, r²SCAN DFPT Γ-point phonons, permittivity and Born charges with their ground state (20 atoms, 45 k-points, further k-points of its own for the field's response): 19 s on 16 vCPUs (AMD EPYC).", "pydefect, finite-size charge corrections, 23 runs: 2 to 3 s each on 4 vCPUs, summing to 55 s.", "Its runs, timed or not, include those on the perfect crystal, and the semilocal search for the defect's structures."]}}